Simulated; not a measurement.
{"formula": "TaMoCo4", "space_group": "F-43m", "property": "plasma frequency and Fermi velocity", "method": {"name": "r²SCAN", "program": "The DFT code and BoltzTraP2 26.3.1", "known_error": "In our tests on 28 metals, its plasma frequencies missed the measured ones by 13% in the median and were mostly too high, most of all in the magnets Fe and FeSn, at 1.7 and 2.6 times the measured."}, "notes": ["BoltzTraP2 interpolated the bands from 104 irreducible k-points. The sums over the Fermi surface are at 300 K, without spin–orbit coupling. The plasma frequency is Drude's, unscreened. All electrons are taken to have one mean free path λ, which isn't calculated. Correlations that make electrons heavier are left out.", "These are the figures of the magnetic order that is given, and can change much with that order.", "The remaining notes are on the crystal's structure and ground state.", "r²SCAN puts the magnetic metals Cr, Fe and Co too low in energy beside many of their compounds, so one that has been made can seem unstable, most of all where that element is among its competing phases.", "r²SCAN can give a metal moments that are too large, or that the real one lacks, and can choose the wrong order."], "values": {"plasma_frequency_eV": 3.39, "rms_fermi_velocity_1e5_m_per_s": 2.85, "resistivity_times_mean_free_path_1e-16_ohm_m2": 12.8, "spin_polarisation_of_current_percent": 22}, "structure": {"cell": {"a": 6.717}, "sites": [["Ta", "4a", 0, 0, 0], ["Mo", "4c", 0.25, 0.25, 0.25], ["Co", "16e", 0.6252, 0.6252, 0.6252]], "relaxed_in": "r²SCAN", "starting_structure": "a calculated one from the Alexandria database"}, "ground_state": {"method": "r²SCAN", "program": "dft", "energy_above_hull_meV_per_atom": 47, "magnetic_order": "ferromagnetic"}, "notes_on_the_results": {"notes": ["The mean plasma frequency is 2.65 eV for the majority spin and 2.11 eV for the minority spin, which add in squares. In these sums the two spins have 0.37 and 0.31 states per eV and atom, with root-mean-square velocities of 3.01 and 2.65 × 10⁵ m/s. With one relaxation time, the current's spin polarisation is 22%, in favour of the majority spin."]}, "run_times": {"this_property": ["r²SCAN single point with band energies, 2 runs (6 atoms, 11×11×11 k-mesh, spin-polarised): 36 s (bands at 45 k-points) and 41 s (bands at 104 k-points) on 4 vCPUs (Intel Xeon).", "r²SCAN single point with band energies (6 atoms, 11×11×11 k-mesh, bands at 320 k-points, spin-polarised): 45 s on 16 vCPUs (Intel Xeon).", "BoltzTraP2, band interpolation and Boltzmann transport, 2 runs (6 atoms, 14 bands): 6 s (45 irreducible k-points) and 6 s (104 irreducible k-points) on 4 vCPUs (AMD EPYC).", "Together these used 18 vCPU-minutes."]}}